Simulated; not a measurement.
{"formula": "GaV2O4", "space_group": "I4_1/amd", "property": "band gap", "method": {"name": "HSE06, without phonons or spin–orbit coupling", "program": "dft", "known_error": "In our tests HSE06 left no gap in two magnets that are measured to have one of about 1 eV or more."}, "notes": ["Those differ slightly, which adds to the error of any difference between the runs, and can by itself fail a check.", "The calculation keeps the crystal's symmetry, so it could miss a gap that needs orbitals or charges to order, or atoms to pair.", "The remaining notes are on the crystal's structure and ground state.", "r²SCAN+U can choose the wrong magnetic order, or give one to a crystal that really has none."], "caution": "The crystal's structure or ground state is in some doubt; see the notes after the results.", "values": {"band_gap_eV": 0.0, "sizes_of_the_largest_moments_within_atomic_spheres_μB": {"V": 1.83}}, "structure": {"origin_choice": 2, "cell": {"a": 5.874, "c": 8.524}, "sites": [["Ga", "4a", 0, 0.75, 0.125], ["V", "8d", 0, 0, 0.5], ["O", "16h", 0, 0.0049, 0.2541]], "relaxed_in": "r²SCAN+U (U = 1 eV on V)", "starting_structure": "a calculated one from the Open Quantum Materials Database"}, "ground_state": {"method": "r²SCAN+U", "program": "dft", "energy_above_hull_meV_per_atom": 0, "band_gap_eV": 0.0, "magnetic_order": "antiferromagnetic"}, "notes_on_the_results": {"notes": ["The valence and conduction bands overlap, by at least 0.31 eV.", "The remaining notes are on the crystal's structure and ground state.", "The crystal comes out as a metal with its U, which suits insulators: a U favours moments, and an order of charges or orbitals that would open a gap can be missed."]}, "run_times": {"this_property": ["HSE06 single point with band energies (14 atoms, 5×5×5 k-mesh, bands at 9 k-points, spin-polarised): 84 s on 16 vCPUs (AMD EPYC).", "PBEsol+U single point, 2 runs (14 atoms, 16 k-points, spin-polarised): 6 to 9 s each on 4 vCPUs (AMD EPYC).", "PBEsol+U search for the lowest filling of the orbitals (14 atoms, 16 k-points, spin-polarised, light settings): 32 s on 4 vCPUs (AMD EPYC).", "HSE06 single point with band energies (14 atoms, 5×5×5 k-mesh, bands at 11 k-points, spin-polarised): 7.9 min on 16 vCPUs (AMD EPYC).", "Together these used 2.5 vCPU-hours."]}}